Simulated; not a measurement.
{"formula": "C20H14O4", "space_group": "P-1", "property": "effective masses", "method": {"name": "r²SCAN+rVV10 without spin–orbit coupling or phonons, as the bare bands' conductivity masses, averaged over each edge's carriers at 300 K", "program": "The DFT code and BoltzTraP2 26.3.1"}, "notes": ["A carrier's mass is the harmonic mean over directions.", "The distance to the next band is the least at one k-point, among the states within 0.1 eV of the edge.", "A density-of-states mass gives the effective density of states at 300 K, and can lie under the conductivity mass where a band isn't parabolic.", "Values are capped at 50 mₑ. A heavier mass is only rough, and the interpolation's noise can make it far too light.", "Coordinates of k are in the reciprocal axes of the conventional cell.", "The remaining notes are on the crystal's structure and ground state.", "In a crystal of molecules, the gap in r²SCAN+rVV10 was typically 35 to 45% narrower than by G₀W₀ in our tests."], "caution": "The crystal's structure or ground state is in some doubt; see the notes after the results.", "values": {"electron_mass_mₑ": 6.2, "electron_masses_by_direction_mₑ": {"at 14° from [011]": 3.0, "at 16° from [01−1]": 8.6, "at 12° from the normal to the bc plane": 34}, "electron_density_of_states_mass_mₑ": 7.4, "effective_density_of_conduction_states_at_300_K_per_cm3": 5e+20, "conduction_bottom_at": "near k = (0.33, 0.12, 0.37)", "distance_to_the_next_conduction_band_eV": 0.01, "hole_mass_mₑ": 33, "hole_masses_by_direction_mₑ": {"at 10° from a": 21, "at 5° from b": 28, "at 7° from the normal to the ab plane": "over 50"}, "hole_density_of_states_mass_mₑ": 9.6, "effective_density_of_valence_states_at_300_K_per_cm3": 7.4e+20, "valence_top_at": "zone-boundary point k = (0.5, 0, 0.5)", "distance_to_the_next_valence_band_eV": 0.13}, "structure": {"cell": {"a": 7.427, "b": 7.882, "c": 12.426, "alpha": 77.15, "beta": 79.18, "gamma": 83.55}, "sites": [["C", "2i", 0.1208, 0.2964, 0.008], ["C", "2i", 0.1177, 0.2903, 0.8982], ["C", "2i", 0.041, 0.7826, 0.2422], ["C", "2i", 0.0329, 0.7707, 0.1313], ["C", "2i", 0.031, 0.7594, 0.9102], ["C", "2i", 0.1396, 0.6979, 0.5832], ["C", "2i", 0.1416, 0.7077, 0.4662], ["C", "2i", 0.2825, 0.3601, 0.0394], ["C", "2i", 0.1924, 0.8501, 0.3856], ["C", "2i", 0.1871, 0.8461, 0.2682], ["C", "2i", 0.1814, 0.8258, 0.0476], ["C", "2i", 0.2532, 0.9827, 0.5334], ["C", "2i", 0.2472, 0.9978, 0.4193], ["C", "2i", 0.1814, 0.8214, 0.9366], ["C", "2i", 0.3176, 0.1129, 0.5718], ["C", "2i", 0.3004, 0.1528, 0.3456], ["C", "2i", 0.3723, 0.2627, 0.4959], ["C", "2i", 0.3656, 0.2849, 0.3817], ["C", "2i", 0.3476, 0.8853, 0.1824], ["C", "2i", 0.4373, 0.4419, 0.2987], ["H", "2i", 0.0724, 0.261, 0.6926], ["H", "2i", 0.1027, 0.593, 0.4442], ["H", "2i", 0.0323, 0.751, 0.824], ["H", "2i", 0.2377, 0.4325, 0.1062], ["H", "2i", 0.2315, 0.3327, 0.8326], ["H", "2i", 0.3583, 0.4453, -0.0321], ["H", "2i", 0.3788, 0.251, 0.0681], ["H", "2i", 0.3304, 0.0929, 0.6592], ["H", "2i", 0.2942, 0.168, 0.2577], ["H", "2i", 0.297, 0.8672, 0.8734], ["H", "2i", 0.3393, 0.4995, 0.243], ["H", "2i", 0.4238, 0.3642, 0.5257], ["H", "2i", 0.434, 0.5947, 0.753], ["H", "2i", 0.4656, 0.5421, 0.34], ["O", "2i", 0.0937, 0.5758, 0.659], ["O", "2i", 0.1988, 0.8389, 0.6119], ["O", "2i", 0.3322, 0.8802, 0.0745], ["O", "2i", 0.5036, 0.0838, 0.8023]], "relaxed_in": "r²SCAN+rVV10", "starting_structure": "a measured one from the Crystallography Open Database"}, "ground_state": {"method": "r²SCAN+rVV10", "program": "dft", "energy_above_hull_meV_per_atom": 202, "magnetic_order": "none"}, "notes_on_the_results": {"notes": ["The conduction band comes within 0.02 eV of its bottom at the zone-boundary point k = (0.5, 0, 0.5) too.", "Holes, whose edge lies at the zone-boundary point k = (0.5, 0, 0.5): 20.8 mₑ at 10° from a, 27.9 at 5° from b and 160 at 7° from the normal to the ab plane, with a harmonic mean of 33.3. Their density-of-states mass, with all bands and valleys, is 9.57 mₑ. At the edge's own wavevector, the next band lies 0.20 eV lower. Among the states within 0.1 eV of the edge, that vertical distance falls to about 0.13 eV.", "The remaining notes are on the crystal's structure and ground state.", "The crystal's relaxation moved far from the starting structure.", "Its volume ends 10% smaller than in the measured structure from which it began. The calculation leaves out thermal and zero-point expansion."], "on_the_method": {"known_error": "We have no test on crystals of molecules or on bands as narrow as its electrons' and holes', whose masses depend strongly on the functional, and whose real carriers often hop as small polarons."}}, "run_times": {"this_property": ["r²SCAN+rVV10 single point with band energies, 6 runs (76 atoms, 18 k-points): from 9 s (bands at 1 k-point) to 75 s (bands at 320 k-points) on 16 vCPUs (AMD EPYC), summing to 4.2 min.", "BoltzTraP2, band interpolation and Boltzmann transport (76 atoms, 7 bands, 404 irreducible k-points): 4 s on 4 vCPUs (Intel Xeon).", "Together these used 67 vCPU-minutes."]}}